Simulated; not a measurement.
{"material": "amorphous As₄₀Ge₂₀Te₄₀", "family": "selector and phase-change alloys", "design": {"base": "Ge", "second": "Te", "second_percent": 40, "third": "As", "third_percent": 40, "fourth": null, "fourth_percent": 0}, "nominal_atomic_percent": {"As": 40.0, "Ge": 20.0, "Te": 40.0}, "method": "A learned potential (a NEP) cooled 6 melts of about 100 atoms (starting temperature 1200 K) at 0.7 K/ps, under 0.3 GPa, and another, PET-MAD, annealed them. r²SCAN+rVV10 then relaxed each glass's atoms and volume at 0 K. The melts were cooled under a load, which was chosen to bring six trial glasses near their measured densities. So fast a quench leaves more disorder than a real glass has, and the composition may really crystallise or unmix. VASP then calculated the cells in r²SCAN+rVV10 at one k-point, without spin. A cell counts as relaxed if no force is over 0.15 eV/Å. A learned potential proposes how the ions follow a strain or a field, and directions in which it slides are pinned. That can leave one cell's modulus a fifth too high. The moduli are Voigt's averages, an upper bound. Neighbours are counted within 0.4 Å of the sum of their covalent radii but not across four-membered rings, and their means are over the atoms. The mean bond length averages each kind of bond's median. The formation energy is from the elements' crystals and molecules, whose runs had their own cutoff and k-meshes, with no correction. The electrons' responses are plain r²SCAN's. The spectrum is of independent electrons on a finer mesh, with the empty bands raised by HSE06's shift. Tauc's line is fitted where α is 100,000 to 400,000 per cm. The index is at 1550 nm, from that spectrum alone. The index leaves out the defects' absorption, below the Tauc gap or under 0.25 eV in r²SCAN. A nearly gapless cell's index can be a fifth from the others'.", "check_against_measurements": {"summary": "Against measurements on chalcogenide films and glasses, this method's mean error, and its root-mean-square error in a change, were: density 3% low and 4% (32 cases, and 1 with no value); Young's modulus 14% low and 20% (32 cases); index 7% high and 11% (18 cases); dielectric constant κ 4% high and 24% (8 cases, and 2 with no value); Tauc gap 22% low and 29% (27 cases). Over amorphous materials of all sorts, they were 1% high and 2% for 50 bond lengths, and 1% high and 13% for 53 coordination numbers. Between like materials the Tauc gap did no better than predicting no change. There were too few cases to judge dielectric constant κ. No formation energy or thermal conductivity was compared.", "properties": {"density": {"bar": "met", "least_change_taken_as_resolved": "10%"}, "Young's modulus": {"bar": "missed, with an error in a change of 20%, against a bar of 13% and 44% for predicting no change", "least_change_taken_as_resolved": "22%"}, "refractive index": {"bar": "missed, with an error in a change of 11%, against a bar of 3.5% and 22% for predicting no change", "least_change_taken_as_resolved": "13%"}, "mean bond length": {"bar": "missed, with an error in a change of 2.7% among films, against a bar of 2% and 22% for predicting no change", "least_change_taken_as_resolved": "4%"}, "mean coordination number": {"bar": "missed, with an error in a change of 13% (15% among films), against a bar of 10% and 69% for predicting no change", "least_change_taken_as_resolved": "17%"}}, "failed": {"Tauc gap, between like materials": "an error in a change of 29%, against a bar of 9% and 24% for predicting no change"}}, "density_g_per_cm3": {"mean": 5.182, "standard_error": 0.027, "cells": 6}, "youngs_modulus_gpa": null, "refractive_index": null, "static_dielectric_constant": null, "tauc_gap_ev": {"mean": 0.684, "standard_error": 0.036, "cells": 4}, "mean_coordination": {"mean": 2.81, "standard_error": 0.007, "cells": 6}, "mean_bond_length_angstrom": {"mean": 2.58, "standard_error": 0.003, "cells": 6}, "formation_energy_ev_per_atom": {"mean": 0.082, "standard_error": 0.002, "cells": 6}, "reuss_lower_bound_on_youngs_modulus_gpa": null, "neighbours": {"As": {"As": {"number": 1.675, "median_distance_angstrom": 2.494}, "Ge": {"number": 0.629, "median_distance_angstrom": 2.485}, "Te": {"number": 0.721, "median_distance_angstrom": 2.64}}, "Ge": {"As": {"number": 1.258, "median_distance_angstrom": 2.485}, "Ge": {"number": 0.267, "median_distance_angstrom": 2.528}, "Te": {"number": 2.3, "median_distance_angstrom": 2.641}}, "Te": {"As": {"number": 0.721, "median_distance_angstrom": 2.64}, "Ge": {"number": 1.15, "median_distance_angstrom": 2.641}, "Te": {"number": 0.217, "median_distance_angstrom": 2.799}}}, "spectrum": {"note": "Near and below the gap it includes the defect states that so fast a quench leaves. There one cell's transition can dominate, and so coarse a mesh can exaggerate it.", "photon_energy_ev": [0.2, 0.7, 1.2, 1.7, 2.2, 2.7, 3.2, 3.7], "epsilon_2": [0.0, 1.599, 5.925, 10.176, 12.74, 13.92, 14.417, 14.285]}, "each_cells_hse06_gap_between_levels_at_gamma_ev": [0.585, 0.812, 0.968, 0.666], "hse06_shift_of_the_spectrum_ev": 0.335, "each_cells_refractive_index": [null, 4.17, 3.884, null], "notes_on_the_results": {"why_null": "Values of refractive_index and each_cells_refractive_index that aren't known to be sound are left out. Values of youngs_modulus_gpa, reuss_lower_bound_on_youngs_modulus_gpa and static_dielectric_constant that aren't known to be sound are left out.", "remarks": ["Cell 1 gave no response to a field. Its gap in r²SCAN is under 0.25 eV on the spectrum's finer mesh, which is too narrow for a finite field, and its response is left out.", "Cell 4 gave no response to a field. Its gap in r²SCAN is under 0.25 eV on the spectrum's finer mesh, which is too narrow for a finite field, and its response is left out.", "HSE06's highest filled and lowest empty levels at Γ may be a defect's.", "HSE06's shift is how much further apart it puts the six levels on each side of the gap, on average, than r²SCAN does.", "Tauc's line is fitted to the cells' mean r²SCAN spectrum of independent electrons, raised by HSE06's shift, where α is 100,000 to 400,000 cm⁻¹.", "The cells that have a spectrum have a mean density of 5.191 g/cm³."]}, "run_times": ["melt and quench on a learned NEP in LAMMPS, and an anneal on PET-MAD-S 1.6, 6 runs (100 atoms): 776 to 1,273 s each on 4 vCPUs (AMD EPYC, Intel Xeon).", "r²SCAN+rVV10 relaxation in VASP, 6 runs (100 atoms): 326 to 850 s each on 16 vCPUs (AMD EPYC, Intel Xeon).", "r²SCAN response to a field in VASP, 4 runs (100 atoms): 1,393 to 4,771 s each on 16 vCPUs (AMD EPYC, Intel Xeon).", "r²SCAN+rVV10 force constants in VASP, 4 runs (100 atoms): 413 to 790 s each on 16 vCPUs (AMD EPYC).", "r²SCAN+rVV10 elastic constants in VASP, 6 runs (100 atoms): 723 to 913 s each on 16 vCPUs (AMD EPYC, Intel Xeon).", "HSE06 levels in VASP, 4 runs (100 atoms): 193 to 271 s each on 16 vCPUs (AMD EPYC).", "r²SCAN optical spectrum in VASP, 4 runs (100 atoms): 346 to 412 s each on 16 vCPUs (AMD EPYC, Intel Xeon)."]}